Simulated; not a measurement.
{"property": "binding of a point defect to a dislocation", "host": "CdTe", "host_structure": "zinc-blende", "dislocation": "Frank partial of interstitial type", "burgers_vector": "1/3⟨111⟩, 3.79 Å long", "line": "⟨110⟩", "fault_plane": "{111}", "core": "Cd core", "form": "a bonding that the learned potential proposed", "defect": "Sb in place of Te", "series": ["Substitutes for Te, and its vacancy, at the Frank partial of interstitial type (Cd core) in CdTe, by defect", "Sb in place of Te at the dislocations of CdTe, by dislocation"], "definition": "The defect's energy in the perfect crystal less that at its best place found at the core, each over the same cell without it, so that a positive value means attraction. The defect is defined by the atoms added and removed, and may take any shape. The main value has the Fermi level 65% of the way up each method's own gap, which is about as near to the middle as the clean cores stay neutral in HSE06, and on each side the charge that HSE06 makes stable there, among those found. The cores' own bands keep their filling.", "cell": "A periodic cell of 624 atoms, 18.5 Å long along the line, has two straight dislocations of opposite sign, joined by a ribbon of extrinsic stacking fault. Each lies 24 Å from the nearest other, and the cell was strained to cancel its mean stress, except along the line. The two cores are chemically unlike, and can carry opposite charges, which shifts each one's electrostatic potential. One dislocation takes the defect.", "method": "Plane-wave PAW DFT in our DFT code, at 0 K, with no vibrations or spin–orbit coupling. Every run has a cutoff of 330 eV (the middle of its fade, and below the program's default for many elements), with our DFT code's larger frozen core for Cd and Te, and Gaussian smearing of 0.01 eV. r²SCAN relaxed the structures, at its own lattice. The values in HSE06 and a dielectric-dependent r²SCAN hybrid (13.3% exact exchange, which is 1/ε∞ in r²SCAN) are single points on those. Each supercell's energy follows our DFT code's search for lower electronic states, magnetic ones included. The reference is a perfect supercell of 576 atoms with the same length along the line. Forces are under 0.02 eV/Å, at the k-point (¼, ¼, ¼). Charged cells have Kumagai and Oba's correction, with r²SCAN's static permittivity (a mean of 10.7), and the two cells are aligned by the potential at the atoms farthest from the cores. A charge counts only where our own test finds its carriers bound to the defect, and not spread through the cell or along a core. A carrier that only a hybrid's own relaxation would trap is missed.", "search": "At the core the learned potential PET-MAD made 62 relaxations, from unlike sites and from random leaps. At each charge of the main search another learned potential relaxed 42 starts. DFT relaxed 30 structures: the lowest of those and some sites picked for their strain or bonding, and at other charges its own lowest and some with a bond opened. The perfect crystal was searched likewise, with 9 in DFT. At the charge +1 in the perfect crystal, r²SCAN's lowest state is a triplet, but the energy in HSE06 is that of another structure (3 Cd + 1 Te at 2.76–2.91 Å), which in r²SCAN has no net spin and lies 0.14 eV higher.", "known_errors": "This kind of calculation missed its small check against measurements. In Si, r²SCAN binds neutral O 44% and neutral B 90% more strongly than measured, and neutral Au 53% more weakly, though measurements average over sites. A weaker check of sites, mostly against images of nitride alloys, passed with 9 of 10: in eight cases in GaN, AlN and diamond (four from one experiment) r²SCAN puts the solute on the observed side of the core, as its size alone would, and in GaN it picks the dislocation that gathers more Al, but not the one that gathers more Mg. Binding energies in other hosts, and the charge levels, are unchecked. In 15 repeats, a cell with 1.8 times the atoms changed r²SCAN's binding by 0.025 eV (3%) on average, and by up to 0.08 eV (20%) for a charged dopant in GaAs. In 5, a longer line changed it by 0.016 eV (1%) on average. In 29 random cases, two searches from different seeds, one twice as wide and neither with exchanges of atoms, gave main values within 0.05 eV in 25. For a vacancy and an interstitial in SiC they differed by 0.6 and 0.7 eV (19 and 66%). In 6 cases the energy at some charge differed by over 0.1 eV, so the other charges and the levels are less sure. On 67 bindings in 14 semiconductors, r²SCAN in VASP differed by 0.024 eV (2%) on average, and at most by 0.18 eV (43%), for Cu in InP. That leaves out five in which VASP ended in another spin state, and those in which it gave no value. In 58 tests of r²SCAN, PBEsol and RPBE on small cells, these settings gave forces within 0.5% of those at 600 eV with the default cores.", "doubts": ["A charged defect's binding here includes the electrostatic potential of a charged line, which depends on the distance to the other core, and in a real crystal on its screening.", "Some of these results are doubtful; see the notes after them."], "charge": {"at_the_core": 1, "in_the_perfect_crystal": -1}, "binding_energy_eV": {"r²SCAN": 0.9, "HSE06": 1.07, "dielectric-dependent r²SCAN hybrid": 0.81}, "agreement": "All find attraction. They span 0.26 eV, or 28% of their mean size.", "by_charge": {"+3": {"r²SCAN at the core": "6 Cd at 2.87–3.14 Å, 0.0 μB, but not stable while the clean core is neutral, so the core itself may hold these carriers", "r²SCAN in the perfect crystal": "leaves holes in a band"}, "+2": {"r²SCAN at the core": "6 Cd at 2.85–3.15 Å, 1.0 μB, but not stable while the clean core is neutral, so the core itself may hold these carriers", "r²SCAN in the perfect crystal": "not calculated"}, "+1": {"r²SCAN at the core": "6 Cd at 2.83–3.15 Å, 0.0 μB", "r²SCAN in the perfect crystal": "4 Cd at 2.77–2.85 Å, 2.0 μB", "binding_eV": {"r²SCAN": 2.25, "HSE06": 2.42}}, "0": {"r²SCAN at the core": "5 Cd at 2.86–2.95 Å, 1.0 μB, and metastable, as freeing carriers to a band gains 0.10 eV", "r²SCAN in the perfect crystal": "4 Cd at 2.77–2.82 Å, 1.0 μB"}, "−1": {"r²SCAN at the core": "5 Cd at 2.84–3.15 Å, 0.0 μB", "r²SCAN in the perfect crystal": "4 Cd at 2.73 Å, 0.0 μB", "binding_eV": {"r²SCAN": 0.4, "HSE06": 0.39}}}, "charge_levels": {"about": "Transitions between the charges that count, in eV above the perfect crystal's valence edge, so with no shallow, hydrogen-like ones. HSE06 has only the charges that r²SCAN makes stable, or nearly so, in or near its gap, at the core or in the crystal. The core's are given only within the window in which the clean core stays neutral, as judged by the clean array's bands and by opening or forming a bond to trap two carriers, with like trials of one.", "r²SCAN": {"crystal's_gap": 1.17, "in_the_perfect_crystal": {"0/−1": 0.2}, "window": [0.67, 1.15], "at_the_core": {"+1/−1": 1.01}, "binding_eV_with_the_Fermi_level_at_the_window's_ends": [1.08, 0.4]}, "HSE06": {"crystal's_gap": 1.52, "in_the_perfect_crystal": {"+1/0": 0.28, "0/−1": 0.34}, "window": [0.93, 1.49], "at_the_core": {"+1/−1": 1.33}, "binding_eV_with_the_Fermi_level_at_the_window's_ends": [1.18, 0.39]}}, "by_place": {"about": "r²SCAN's binding at each unlike place that it relaxed, with the charge −1 there and in the perfect crystal. It leaves out 3 where the defect didn't hold that charge or the other dislocation changed, which may be lower.", "columns": ["x from the core's middle (Å)", "y", "the clean site's volume (% over the crystal's)", "nearest atoms", "binding (eV)"], "rows": [[-1.5, -1.6, 2.9, "5 Cd at 2.84–3.15 Å", 0.4], [-1.5, -1.6, 2.8, "5 Cd at 2.84–3.14 Å", 0.39], [-3.2, 2.5, 6.2, "4 Cd at 2.76–2.80 Å", 0.29], [12.8, -10.8, 0.1, "4 Cd at 2.73 Å", 0.0, "between the dislocations"], [3.4, 0.5, -9.7, "5 Cd at 2.73–3.04 Å", -0.19]]}, "structures_in_r²SCAN": {"about": "Of the main states. Atoms are given in Å from the guest, with z along the line, and at the core y normal to {111}. The crystal's nearest neighbours are 2.84 Å apart. A Löwdin charge depends on its basis, and suits only a comparison of the two places.", "clean_core": {"period_ang": 4.64, "in_9.27_ang_of_line": {"rings_of_3_4_5_or_7_atoms": {"5": 2, "7": 4}, "atoms_without_their_four_usual_neighbours": {"Cd bonded to 1 Cd and 2 Te": 4}}, "shortest_and_longest_bonds_ang": {"Cd–Te": [2.79, 2.97], "Cd–Cd": [2.66, 2.66]}, "least_and_greatest_bond_angle_deg": [76, 154]}, "at_the_core": {"ang_from_the_core's_middle": 2.0, "side": "away from the extra half-plane (stretched)", "clean_site's_Voronoi_volume_percent_over_the_crystal's": 2.9, "clean_site's_neighbours": {"Cd": 4}, "electron's_potential_energy_at_the_clean_site_over_the_far_atoms'_eV": -0.14, "nearest_atoms": "6 Cd at 2.83–3.15 Å", "ang_off_its_site": 0.46, "host_atoms_that_moved_over_0.3_bonds": 2, "Lowdin_charge_e": -1.31, "moment_added_to_the_cell_muB": 0.0, "charge_correction_eV": 0.06, "atoms": ["Sb 0.00 0.00 0.00", "Cd -1.87 1.30 -1.68", "Cd -1.61 1.05 2.24", "Cd -0.22 -2.95 -0.01", "Cd 1.75 0.84 2.33", "Cd 1.49 0.24 -2.70", "Cd 2.16 2.18 -0.72", "Te 3.67 -1.38 2.16", "Te 3.74 -1.48 -2.47", "Te -0.64 -0.42 4.68", "Te -3.02 -3.77 -0.01", "Te -0.30 -0.39 -4.86", "Te -1.76 3.99 2.28", "Te -4.36 0.11 2.29", "Te -4.38 0.12 -2.32", "Te 0.79 -4.44 2.26", "Te -1.77 4.10 -2.36", "Te 0.79 -4.45 -2.31"]}, "in_the_perfect_crystal": {"nearest_atoms": "4 Cd at 2.73 Å", "ang_off_its_site": 0.0, "host_atoms_that_moved_over_0.3_bonds": 0, "Lowdin_charge_e": -1.31, "moment_added_to_the_cell_muB": 0.0, "charge_correction_eV": 0.06, "atoms": ["Sb 0.00 0.00 0.00", "Cd -1.29 0.91 2.23", "Cd -1.29 0.91 -2.23", "Cd 2.57 0.91 0.00", "Cd 0.00 -2.73 0.00", "Te -0.02 0.01 4.64", "Te -0.02 0.01 -4.64", "Te 2.70 3.79 0.00", "Te 4.03 0.01 2.31", "Te 4.03 0.01 -2.31", "Te -2.67 -3.81 0.00", "Te -1.35 3.79 -2.34", "Te -1.35 3.79 2.34", "Te 1.33 -3.81 2.31", "Te 1.33 -3.81 -2.31", "Te -4.02 0.01 -2.34", "Te -4.02 0.01 2.34"]}}, "notes_on_the_results": {"doubts": ["Atoms over two bonds from the defect moved by up to 1.5 Å, so the core has shifted or been rebuilt, and the value holds for one defect in each 19 Å of line."]}, "run_times": ["r²SCAN relaxation of the host alone in the dipole's cell, with a search for lower electronic states, in our DFT code (624 atoms): 90 s on one H100.", "a search of a defect's sites and shapes, with the learned potential PET-MAD, 2 runs (576 to 624 atoms): 136 to 318 s each on 16 vCPUs (AMD EPYC, AMD EPYC 9755).", "r²SCAN relaxation of the defect in the dipole's cell, with a search for lower electronic states, in our DFT code, 30 runs (624 atoms): 92 to 395 s each on one H100.", "relaxations with a learned potential, and not DFT, 9 runs (576 to 624 atoms): 4 to 16 s each on one shared H100.", "r²SCAN relaxation of the host after the guest has left, in the dipole's cell, with a search for lower electronic states, in our DFT code, 10 runs (624 atoms): 120 to 182 s each on one H100.", "HSE06 single point of the defect in the dipole's cell, with a search for lower electronic states, in our DFT code, 3 runs (624 atoms): 211 to 215 s each on one H100.", "HSE06 single point of the host alone in the dipole's cell, with a search for lower electronic states, in our DFT code (624 atoms): 216 s on one H100.", "r²SCAN relaxation of carriers that the clean core traps, in the dipole's cell, with a search for lower electronic states, in our DFT code, 7 runs (624 atoms): 167 to 563 s each on one H100.", "HSE06 single point of carriers that the clean core traps, in the dipole's cell, with a search for lower electronic states, in our DFT code, 2 runs (624 atoms): 215 to 216 s each on one H100.", "dielectric-dependent r²SCAN hybrid single point of the defect in the dipole's cell, with a search for lower electronic states, in our DFT code (624 atoms): 322 s on one H100.", "dielectric-dependent r²SCAN hybrid single point of the host alone in the dipole's cell, with a search for lower electronic states, in our DFT code (624 atoms): 301 s on one H100.", "r²SCAN relaxation of the host alone in the perfect supercell, with a search for lower electronic states, in our DFT code (576 atoms): 61 s on one H100.", "r²SCAN relaxation of the defect in the perfect supercell, with a search for lower electronic states, in our DFT code, 6 runs (576 atoms): 69 to 414 s each on one H200.", "r²SCAN relaxation of the defect in the perfect supercell, with a search for lower electronic states, in our DFT code, 3 runs (576 atoms): 103 to 266 s each on one H100.", "HSE06 single point of the defect in the perfect supercell, with a search for lower electronic states, in our DFT code, 2 runs (576 atoms): 164 to 248 s each on one H100.", "HSE06 single point of the host alone in the perfect supercell, with a search for lower electronic states, in our DFT code (576 atoms): 135 s on one H200.", "HSE06 single point of the defect in the perfect supercell, with a search for lower electronic states, in our DFT code, 2 runs (576 atoms): 138 to 203 s each on one H200.", "dielectric-dependent r²SCAN hybrid single point of the defect in the perfect supercell, with a search for lower electronic states, in our DFT code (576 atoms): 226 s on one H100.", "dielectric-dependent r²SCAN hybrid single point of the host alone in the perfect supercell, with a search for lower electronic states, in our DFT code (576 atoms): 201 s on one H200."]}